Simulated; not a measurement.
{"fragment": "Ru(cymene)(chd)", "formula": "RuC16H22", "covered_by": "CO*, 9 in the cell, or 5.7 a nm²", "abbreviations": {"cymene": "p-cymene, C10H14", "chd": "1,3-cyclohexadiene, C6H8"}, "face": "Ru(0001)", "about": "Part of a network of reactions for the thermal atomic layer deposition of Ru on itself. The slab was cut from the crystal at rev-vdW-DF2's lattice (a = 2.711, c = 4.276 Å), and is 6.4 Å thick, with its lowest 50% of atoms held. In rev-vdW-DF2's tests of this slab with Cl, CO and an adatom, a finer k-mesh than the energies' moved an energy of adsorption by up to 0.01 eV (0.5%), a wider cell (where the site was the same) by 0.01 eV (0.6%), and more held layers by 0.07 eV (3.3%), where the percentages are of those energies' mean size.", "method": "Plane-wave PAW DFT in our DFT code. rev-vdW-DF2 made the structures and vibrations, from starts that learned potentials proposed, and r²SCAN+rVV10, optB88-vdW and RPBE are single points on those structures. optB88-vdW is close kin to rev-vdW-DF2, so their agreement shows little. RPBE has no dispersion, so it binds large fragments too weakly, to the slab and to each other. A star marks what is adsorbed. Energies are electronic, with no zero-point energy unless they say so. PET-MAD ran with D3 dispersion. The slab is Ru100, with its lowest 50 atoms held, in a cell of 1.59 nm² by 27.5 Å, with a dipole correction. Its k-mesh is 2×2 shifted for structures and 3×3 shifted for energies, which are extrapolated from a Gaussian smearing of 0.2 eV. Each energy had a search for lower electronic states. rev-vdW-DF2's also tested for a magnet, and the other methods have spin only where it found one. In a bond or a structure the slab's atoms are marked (s) and the layer's (l), and z is from the slab's highest atom under the layer alone. Atoms count as bonded within 1.22 times the sum of their covalent radii plus 0.1 Å, and hollows of different stacking aren't told apart. Wavenumbers are with the slab held still, so by the reduced mass the stretch of a bond to one of its atoms is too low, by up to about half where that atom is much the lighter. The layer is held still too, so the stretch of a heavy atom's bond to one of its light atoms can be several times too low. The layer's copies are spectators, and whatever the equation names is added to them. Every structure has that same count, which stay whole on the slab but are arranged anew, and its energy is taken against the layer alone, as its own search arranged it, which needn't be the lowest way. What is added can squeeze the spectators into the rest of a small cell, which can cost more than on a wide face at this coverage. Only a metal atom that is added, bare or in a complex, may bond to spectators, and not if one of its ligands is their like. Any other bond to one counts as another species, and so as another step. Whether such a layer would form, or last at a process's temperature, isn't tested here.", "the_layer_alone_in_rev-vdW-DF2": {"copies_by_their_bonds": {"C to 1 Ru": 8, "C to 3 Ru": 1}}, "known_errors": ["Against 9 binding energies of H, O and small molecules on Ru, Rh and Ir, derived from measurements, the mean absolute error was 0.33 eV (29% of the mean size) in rev-vdW-DF2, 0.49 (43%) in r²SCAN+rVV10, 0.33 (29%) in optB88-vdW and 0.29 (25%) in RPBE. In rev-vdW-DF2, all of them were too strong. RPBE's error is mostly that of NH₃ and two alkanes, which it binds too weakly or not at all. In rev-vdW-DF2, 7 differences between them of over 0.2 eV (0.61 on average) were 25% off, and 100% had the right sign. So rev-vdW-DF2 missed our pass mark (0.2 eV and 25%, with differences under 50% off and 85% right in sign). Trends between faces are barely tested. No measured case had a halogen, a precursor or a large ligand, or was on Mo or a compound.", "In all 26 whole reactions that were checked against tabulated enthalpies (of metal halides, carbonyls and RuO₄), all four methods put the way from the gaseous precursor to the film too far uphill, by a mean 1.6 to 1.9 eV a molecule (47% to 57% of the mean size). Their spread doesn't show this error, and how it's shared among the steps is unknown.", "That check is of clean faces. Among spectators only two values were checked, water's binding among O on Ru and CO's barrier to burning among O on Rh (with 0.44 of a layer, against the measured 0.5), and the mean absolute error was 0.18 eV (20% of the mean size) in rev-vdW-DF2, 0.33 (37%) in r²SCAN+rVV10, 0.18 (21%) in optB88-vdW and 0.27 (30%) in RPBE. These are too few for a pass.", "A lower arrangement may exist. A fragment that is no step's reactant has seldom had such a start.", "Of 161 random states and tops on covered faces, a search twice as long from another seed found one lower by over 0.1 eV for 29 (18%), by 1.12 eV at most, and only a higher one for 25. It found one for 1 of the 2 that had none.", "In 14 random cases with no spin in the narrower cells, VASP's r²SCAN+rVV10 gave the saddles' heights over their two ends within 0.008 eV of this program's on average (1.0% of their mean size), and 0.04 eV at worst."], "search": "The learned potential PET-MAD relaxed 56 starts, and then 64 changes to the lowest. The starts brought the free molecule down onto the layer or into a hole in it, or took its poses from the clean face, so a lower form may lie behind a barrier. Another learned potential relaxed the lowest again. DFT relaxed 5 of the proposed structures.", "reaction": "Ru(cymene)(chd)(g) → Ru(cymene)(chd)*", "its_energy_eV": {"covered": {"rev-vdW-DF2": -2.07, "r²SCAN+rVV10": -2.56, "optB88-vdW": -2.06, "RPBE": 1.8, "range": "4.36 eV, 205% of their mean size (0.50 eV without RPBE)", "signs": "differ, but only by RPBE's"}, "clean": {"rev-vdW-DF2": -1.84, "r²SCAN+rVV10": -2.34, "optB88-vdW": -1.76, "RPBE": 1.03}}, "rise_from_the_clean_face_eV": {"rev-vdW-DF2": -0.23, "r²SCAN+rVV10": -0.22, "optB88-vdW": -0.3, "RPBE": 0.76, "range": "1.06 eV, 281% of their mean size (0.08 eV without RPBE)", "signs": "differ, but only by RPBE's"}, "in_rev-vdW-DF2": {"bonded": "C to 1 Ru (×4)", "bonded_on_the_clean_face": "C to 1 Ru (×3); H to 1 Ru", "bonds_to_the_slab_Å": {"C6–Ru(s)": [2.27], "C9–Ru(s)": [2.31], "C22–Ru(s)": [2.29], "C24–Ru(s)": [2.5]}, "own_bonds_Å": {"Ru1–C6": 2.28, "C2–C6": 1.51, "Ru1–C7": 2.3, "C6–C7": 1.47, "Ru1–C9": 2.36, "C7–C9": 1.46, "Ru1–C11": 2.12, "C9–C11": 1.46, "C11–C12": 1.51, "C12–H13": 1.15, "C12–C14": 1.52, "C12–C18": 1.53, "Ru1–C22": 2.28, "C11–C22": 1.47, "Ru1–C24": 2.27, "C6–C24": 1.47, "C22–C24": 1.48, "Ru1–C26": 2.14, "Ru1–C28": 2.14, "C26–C28": 1.43, "Ru1–C30": 2.16, "C28–C30": 1.43, "C30–C32": 1.52, "C32–C35": 1.54, "Ru1–C38": 2.14, "C26–C38": 1.44, "C35–C38": 1.52}, "bader_charge_e": 0.22, "bader_charges_e": {"Ru1": 0.66, "C2": 0.04, "C6": -0.15, "C7": -0.17, "C9": -0.16, "C11": -0.07, "C12": 0.06, "C14": 0.02, "C18": 0.03, "C22": -0.19, "C24": -0.17, "C26": -0.1, "C28": -0.1, "C30": -0.11, "C32": 0.05, "C35": 0.05, "C38": -0.1}, "work_function_eV": {"the_layer_alone": 6.2, "with_it": 4.74}, "wavenumbers_cm-1": "35 42 66 72 80 93 102 122 142 154 167 175 176 193 219 247 268 270 291 306 334 346 365 379 392 405 421 432 458 468 491 519 554 563 574 606 640 725 775 802 819 825 828 846 849 860 865 875 893 899 918 926 945 955 971 987 993 1002 1009 1029 1052 1054 1083 1098 1103 1126 1129 1155 1159 1213 1217 1226 1242 1253 1262 1283 1299 1313 1329 1337 1343 1362 1373 1382 1384 1391 1398 1412 1412 1420 1422 1437 1441 1446 1453 2418 2670 2798 2907 2919 2955 2958 2970 2971 2975 3024 3024 3027 3034 3039 3041 3051 3068 3071 3091 3094 3098", "to_the_nearest_spectators_Å": ["H8–O(l) 2.31", "H20–O(l) 2.51", "H15–O(l) 2.56"], "structure_Å": "Ru1 0.00 0.00 3.99; C2 2.06 -1.95 2.67; H3 3.02 -1.42 2.78; H4 1.80 -2.42 3.62; H5 2.23 -2.81 1.97; C6 0.98 -1.01 2.18; C7 -0.43 -1.43 2.23; H8 -0.63 -2.47 2.48; C9 -1.54 -0.49 2.27; H10 -2.50 -0.88 2.59; C11 -1.26 0.92 2.55; C12 -2.40 1.87 2.85; H13 -3.08 1.87 1.93; C14 -1.97 3.30 3.08; H15 -2.84 3.93 3.30; H16 -1.46 3.74 2.19; H17 -1.26 3.38 3.92; C18 -3.31 1.41 3.99; H19 -2.83 1.62 4.95; H20 -3.57 0.34 3.94; H21 -4.26 1.97 3.95; C22 0.08 1.41 2.20; H23 0.36 2.43 2.48; C24 1.19 0.44 2.10; H25 2.20 0.82 2.29; C26 -0.11 1.04 5.85; H27 -0.60 2.02 5.93; C28 -0.86 -0.17 5.94; H29 -1.94 -0.16 6.08; C30 -0.12 -1.36 5.66; H31 -0.69 -2.29 5.53; C32 1.28 -1.52 6.24; H33 1.18 -1.78 7.31; H34 1.78 -2.39 5.77; C35 2.11 -0.24 6.05; H36 2.96 -0.42 5.38; H37 2.55 0.10 7.01; C38 1.26 0.88 5.47; H39 1.81 1.79 5.19; Ru(s) 1.19 -0.79 -0.07; Ru(s) -1.54 -0.81 -0.02; Ru(s) -0.17 1.56 -0.08; O(l) -0.17 -4.73 2.53; O(l) -5.60 -0.07 2.52; O(l) -3.41 6.41 3.00"}, "run_times": ["a search for a fragment's layers with the learned potential PET-MAD (162 atoms): 6,387 s on 16 vCPUs (Intel Xeon).", "anneals by molecular dynamics, and relaxations with a learned potential, and not DFT (118 atoms): 121 s on one shared H100.", "relaxations with a learned potential, and not DFT, 2 runs (118 to 157 atoms): 3 to 6 s each on one shared H100.", "rev-vdW-DF2 relaxation of a slab in our DFT code, 9 runs (118 to 157 atoms): 277 to 3,093 s each on 16 vCPUs (AMD EPYC, Intel Xeon).", "rev-vdW-DF2 single point on a slab in our DFT code, with a search for lower electronic states, 3 runs (118 atoms): 133 to 1,641 s each on 16 vCPUs (AMD EPYC, Intel Xeon).", "a search for a fragment's poses with the learned potential PET-MAD (139 atoms): 688 s on 16 vCPUs (AMD EPYC).", "a search for a fragment's poses among spectators with the learned potential PET-MAD (157 atoms): 1,141 s on 16 vCPUs (Intel Xeon).", "r²SCAN+rVV10 single point on a slab in our DFT code, with a search for lower electronic states, 2 runs (118 to 157 atoms): 658 to 674 s each on 16 vCPUs (AMD EPYC, Intel Xeon).", "optB88-vdW single point on a slab in our DFT code, with a search for lower electronic states, 2 runs (118 to 157 atoms): 309 to 461 s each on 16 vCPUs (Intel Xeon).", "RPBE single point on a slab in our DFT code, with a search for lower electronic states, 2 runs (118 to 157 atoms): 111 to 377 s each on 16 vCPUs (AMD EPYC, Intel Xeon).", "a run of our DFT code that needed more memory (157 atoms): 1,268 s on 16 vCPUs (Intel Xeon).", "rev-vdW-DF2 single point on a slab in our DFT code, with a search for lower electronic states (157 atoms): 571 s on 32 vCPUs (AMD EPYC).", "rev-vdW-DF2 force constants of an adsorbate by finite differences in our DFT code, 7 runs (157 atoms): 1,343 to 3,286 s each on 16 vCPUs (AMD EPYC, Intel Xeon)."]}